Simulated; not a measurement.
{"formula": "CaMg(CO3)2", "space_group": "R-3", "property": "the elastic constants, and the bulk, shear and Young's moduli", "method": {"name": "small strains, starting from the crystal as relaxed in LAK", "program": "VASP 6.6.1", "run_in": "LAK", "as_run": ["VASP strained the relaxed crystal, in LAK."], "by_quantity": ["bulk modulus: LAK, Hill's mean"], "in_general": "The cell is strained slightly along each independent direction, its atoms are relaxed, and the elastic constants are read from the stresses, in the ground state's own method and magnetic order. The moduli are Hill's means for a dense polycrystal at 0 K. They say how a perfect crystal gives at first, and nothing of when it yields or breaks. Our DFT code, VASP or ABINIT gives the forces and stresses, and our own scripts fit the constants to them. Outside our DFT code they also relax the atoms, and they correct VASP's stress for its cutoff."}, "notes": ["VASP strained the relaxed crystal, in LAK."], "values": {"bulk_modulus_in_GPa": 104, "shear_modulus_in_GPa": 49, "Young's_modulus_in_GPa": 128}, "structure": {"cell": {"a": 4.812, "c": 15.955}, "sites": [["Ca", "3a", 0, 0, 0], ["Mg", "3b", 0, 0, 0.5], ["C", "6c", 0, 0, 0.2426], ["O", "18f", 0.0361, 0.2838, 0.2436]], "relaxed_in": "LAK", "starting_structure": "a measured one from the Crystallography Open Database"}, "notes_on_the_results": {"notes": ["Elastic constants in GPa (atoms relaxed under strains of about 1%, x along a and y in the plane of a and b): C₁₁ = 221, C₁₂ = 74.8, C₁₃ = 66.5, C₃₃ = 122, C₄₄ = 43.6, C₁₄ = 21.5, C₁₅ = −14.3.", "A polycrystal, by Hill's mean: bulk modulus 104 GPa, shear modulus 49.3 GPa, Young's modulus 128 GPa, Poisson's ratio 0.30."]}, "run_times": {"this_calculation": ["The learned potential PET-OMat, finite-difference Hessian to precondition DFT's relaxation, 5 runs (10 atoms): 9 to 16 s each on 4 vCPUs (Intel Xeon), summing to 62 s.", "VASP, LAK relaxation in a fixed cell for the elastic constants, 5 runs (10 atoms, 196 k-points): from 64 s (2 steps) to 5.6 min (3 steps) on 16 vCPUs (AMD EPYC), summing to 19 min.", "Together these used 5.1 vCPU-hours."]}}